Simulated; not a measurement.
{"formula": "C11H12N2O", "space_group": "P2_1", "property": "band gap", "method": {"name": "HSE06, without phonons or spin–orbit coupling, but for the values that name the coupling", "program": "dft", "known_error": "In our tests on crystals of molecules or rare-gas atoms, HSE06's gap was 2 to 4.6 eV narrower than our G₀W₀'s and 3.8 narrower than one measured band gap, though 0.3 above one edge of absorption."}, "notes": ["HSE06's band edges were sought on its k-mesh, at points where the ground state's bands lie at or near their edges, and where its own levels pointed to a narrower gap. So a place that symmetry doesn't fix is usually taken from those bands, and is only rough.", "Coordinates of k are in the reciprocal axes of the conventional cell."], "values": {"band_gap_eV": 4.5, "gap_type": "direct", "valence_top_at": "near k = (0.34, 0, −0.41)", "conduction_bottom_at": "near k = (0.34, 0, −0.41)", "least_direct_gap_eV": 4.5, "band_gap_with_spin_orbit_eV": 4.5}, "structure": {"cell": {"a": 6.262, "b": 7.551, "c": 9.883, "beta": 103.42}, "sites": [["C", "2a", 0.0452, 0, 0.3861], ["C", "2a", 0.042, 0.9076, 0.9304], ["C", "2a", 0.0455, 0.9695, 0.7983], ["C", "2a", 0.1567, 0.4553, 0.7211], ["C", "2a", 0.2456, 0.0541, 0.339], ["C", "2a", 0.2264, 0.8278, 0.0139], ["C", "2a", 0.2365, 0.9519, 0.75], ["C", "2a", 0.3816, 0.1802, 0.444], ["C", "2a", 0.4087, 0.1136, 0.5899], ["C", "2a", 0.4169, 0.812, 0.9651], ["C", "2a", 0.423, 0.874, 0.8338], ["H", "2a", 0.0982, 0.5313, 0.267], ["H", "2a", 0.1064, 0.4236, 0.0319], ["H", "2a", 0.1239, 0.339, 0.7796], ["H", "2a", 0.1998, 0.1125, 0.2353], ["H", "2a", 0.2018, 0.5633, 0.7958], ["H", "2a", 0.2238, 0.7767, 0.1158], ["H", "2a", 0.2943, 0.4254, 0.675], ["H", "2a", 0.2987, 0.3092, 0.4392], ["H", "2a", 0.3372, 0.9324, 0.3299], ["H", "2a", 0.4293, 0.3613, 0.2043], ["H", "2a", 0.44, 0.2473, 0.971], ["H", "2a", 0.4544, 0.7017, 0.5729], ["O", "2a", 0.432, 0.652, 0.3164], ["N", "2a", 0.0415, 0.9821, 0.5145], ["N", "2a", 0.239, 0.0122, 0.6137]], "relaxed_in": "r²SCAN+rVV10", "starting_structure": "a measured one from the Crystallography Open Database"}, "ground_state": {"method": "r²SCAN+rVV10", "program": "dft", "energy_above_hull_meV_per_atom": 197, "band_gap_eV": 3.58, "magnetic_order": "none"}, "notes_on_the_results": {"notes": ["The conduction bands are as low at the zone-boundary point k = (0.5, 0, −0.5), to within 0.01 eV.", "Spin–orbit coupling doesn't change the gap in r²SCAN on this structure, and so is taken not to change HSE06's.", "The remaining notes are on the crystal's structure and ground state.", "Its volume ends 8% smaller than in the measured structure from which it began. The calculation leaves out thermal and zero-point expansion."]}, "run_times": {"this_property": ["HSE06 single point with band energies (52 atoms, 12 k-points, bands at 7 k-points): 23 s on 16 vCPUs (AMD EPYC).", "r²SCAN single point, 2 runs (52 atoms): 9 s (24 k-points) and 18 s (90 k-points) on 16 vCPUs (AMD EPYC).", "r²SCAN single point with band energies, 3 runs (52 atoms, 24 k-points): from 13 s (bands at 11 k-points) to 21 s (bands at 81 k-points) on 16 vCPUs (AMD EPYC), summing to 52 s.", "r²SCAN+SOC single point with band energies (52 atoms, 24 k-points, with a search for the band edges over many further k-points): 1.8 min on 16 vCPUs (AMD EPYC).", "Together these used 56 vCPU-minutes.", "Of these, the runs added for a study of the band edges with spin–orbit coupling (methods run: r²SCAN, r²SCAN+SOC) used 50 vCPU-minutes.", "A calculation may also rest on runs that weren't added for it."]}}